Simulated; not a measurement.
{"formula": "YAuOSe", "space_group": "P2_1", "property": "relaxed structure and formation energy", "method": {"name": "r²SCAN", "program": "our DFT code", "known_error": "On compounds other than oxides and halides in our tests, it missed measured formation enthalpies by 0.06 eV per atom and volumes by 1.6% on average. Its competing phases and elements may have used any of our builds. Put on one zero, their energies agreed within 0.13 meV per atom in nine of ten, but about one magnetic run in fifty ended in another state."}, "notes": ["A learned potential took the relaxation's first steps, and DFT finished it. No distortion of lower symmetry was looked for, except any that an order of spins or orbitals brings, so the crystal may be unstable against one.", "The values with spin–orbit coupling rest on a further run, with no atom moved. All the others leave it out. In our tests on six compounds, our DFT code and VASP differed by 0.01 eV per atom on average in the coupling's effect on the formation energy.", "The hull is built from a list of measured and predicted phases of these elements, in the same method. Most of those were relaxed by a learned potential and then loosely by DFT, which in a few left the potential's cell as it was.", "In our tests the cohesive energies of 22 transition metals missed by 0.4 eV per atom on average, and a compound carries its elements' errors in proportion.", "A label such as Y1 counts that element's sites, in the structure's order.", "Our list of phases has no other structure of this formula, so none was compared.", "In our tests on compounds of Rh, Ir, Pd, Pt or Au with oxygen or a halogen, the gap in r²SCAN was typically 30 to 50% narrower than HSE06's, which may itself be too wide.", "With spin–orbit coupling a gap in r²SCAN is usually too narrow, so it needn't be nearer the real one than the gap without."], "values": {"formation_energy_eV_per_atom": -2.085, "energy_above_hull_meV_per_atom": 86, "cohesive_energy_eV_per_atom": 5.31, "band_gap_eV": 2.15, "gap_is_direct": false, "least_direct_gap_eV": 2.24, "density_g_per_cm3": 7.05, "volume_Å3_per_atom": 22.42, "magnetic_order": "none", "formation_energy_with_spin_orbit_eV_per_atom": -2.074, "band_gap_with_spin_orbit_eV": 2.05, "least_direct_gap_with_spin_orbit_eV": 2.13, "dimensions_of_bonding": 3, "is_polar": true, "nearest_neighbours_Å": {"Y–O": 2.25, "Au–Se": 2.41}, "neighbours": {"Y1 and Y2": "4 O at 2.25 to 2.28 Å, 2 Se at 2.94 to 2.99 Å and 1 Au at 3.25 Å", "Au1": "2 Se at 2.41 and 2.44 Å (176° apart) and 2 Y at 3.25 Å", "Au2": "2 Se at 2.41 and 2.42 Å (175° apart)", "O1 and O2": "4 Y at 2.25 to 2.28 Å", "Se1 and Se2": "2 Au at 2.41 to 2.44 Å (88 to 90° apart) and 2 Y at 2.94 to 2.99 Å"}, "shortest_distances_of_other_pairs_Å": {"Au–Au": 3.36, "Y–Y": 3.51}, "lowest_mixture_of_other_formulas": [{"formula": "Y2O2Se", "space_group": "P-3m1", "share_of_atoms": 0.625, "formation_energy_eV_per_atom": -3.421, "structure_is_from": "the Materials Project"}, {"formula": "AuSe", "space_group": "C2/m", "share_of_atoms": 0.25, "formation_energy_eV_per_atom": -0.132, "structure_is_from": "the Materials Project"}, {"formula": "Au", "share_of_atoms": 0.125}], "energy_above_that_mixture_meV_per_atom": 86}, "structure": {"cell": {"a": 5.708, "b": 5.704, "c": 11.06, "beta": 95.07}, "sites": [["Y", "2a", 0.0143, -0.0029, 0.0936], ["Y", "2a", 0.4845, 0, 0.9063], ["Au", "2a", 0.007, 0.0523, 0.7247], ["Au", "2a", 0.3221, 0.308, 0.5083], ["O", "2a", 0.2498, 0.2464, 0.004], ["O", "2a", 0.2503, 0.747, 0.9993], ["Se", "2a", 0.2959, 0.2563, 0.2912], ["Se", "2a", 0.3122, 0.351, 0.7252]], "relaxed_in": "r²SCAN", "before_relaxation": {"source": "a calculated one from the Open Quantum Materials Database", "space_group": "P2_1", "cell": {"a": 5.738, "b": 5.732, "c": 11.12, "beta": 92.14}, "sites": [["Y", "2a", 0.0058, 0, 0.0931], ["Y", "2a", 0.4934, 0.0015, 0.9061], ["Au", "2a", 0.003, 0.0234, 0.7286], ["Au", "2a", 0.3159, 0.2767, 0.5034], ["O", "2a", 0.2494, 0.2498, 0.0019], ["O", "2a", 0.2515, 0.7501, 0.9997], ["Se", "2a", 0.3008, 0.2241, 0.2862], ["Se", "2a", 0.3076, 0.3241, 0.7208]]}}, "notes_on_the_results": {"notes": ["Through its 4 O and 2 Se, each Y shares edges with 6 Y, and corners with 2 Y (Y–O–Y 125 to 126°). That count leaves out Au.", "The formation energy is relative to hcp Y (ferromagnetic in r²SCAN, unlike the real metal; the moments lower that metal by about 40 meV per Y atom), fcc Au, O₂ molecules and trigonal Se.", "No moments survive from a start with parallel spins.", "The band gap is indirect, from the zone-boundary point k = (0.5, 0.5, 0) to a point near k = (0.06, 0, −0.5). The least direct gap lies at the zone-boundary point k = (0.5, 0.5, 0). Here k is in the reciprocal axes of the conventional cell."]}, "run_times": {"relaxation_and_ground_state": ["The learned potential PET-MAD, first guess at the structure, which DFT may not use (16 atoms): 10 s on 4 vCPUs (AMD EPYC).", "Our DFT code, r²SCAN single point, 2 runs (16 atoms): 13 s (18 k-points) and 26 s (24 k-points, spin-polarised) on 4 vCPUs (AMD EPYC).", "Our DFT code, r²SCAN single point (16 atoms, 120 k-points): 16 s on 16 vCPUs (AMD EPYC).", "Our DFT code, r²SCAN relaxation (16 atoms, 24 k-points, 10 steps): 24 s on 16 vCPUs (AMD EPYC).", "Our DFT code, r²SCAN single point with band energies (16 atoms, 24 k-points, bands at 74 k-points): 20 s on 16 vCPUs (AMD EPYC).", "Our DFT code, r²SCAN single point with band energies, 2 runs (16 atoms, 24 k-points): 25 s (bands at 21 k-points) and 32 s (bands at 30 k-points) on 4 vCPUs (AMD EPYC).", "Our DFT code, r²SCAN+SOC single point with band energies, 2 runs (16 atoms, 18 k-points): 29 s (with a search for the band edges over many further k-points) and 36 s (bands at 13 k-points) on 16 vCPUs.", "Together these used 40 vCPU-minutes."]}}